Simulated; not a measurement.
{"formula": "BaSrCu2Se2F2", "space_group": "P4mm", "property": "point defect", "of": {"defect": "Se vacancy", "site": ["Se", "1a", 0, 0, 0.501]}, "method": {"name": "HSE06 supercell at one k-point, with the atoms held where r²SCAN left them after a search in PBEsol, and corrected for its size", "program": "VASP 6.6.1, with our DFT code for the band gap and the permittivities, and pydefect 0.10.1 for the correction", "known_error": "Seven anion vacancies' levels were 0.5 eV from measured ones on average."}, "notes": ["Only the nearest neighbours are listed, so longer bonds may be left out.", "The remaining notes are on the crystal's structure and ground state.", "r²SCAN puts Cu's and Ag's filled d levels too high, so such a compound's gap is typically 0.6 to 1.1 eV too narrow, and can close."], "caution": "Some of these results are doubtful; see the notes after them.", "values": {"host_band_gap_eV": 2.53, "stable_charges": [2, 0, -1, -2], "transition_levels": [{"charges": "+2/0", "above_valence_band_eV": 0.54, "below_conduction_band_eV": 1.99}, {"charges": "0/-1", "above_valence_band_eV": 2.38, "below_conduction_band_eV": 0.15}, {"charges": "-1/-2", "above_valence_band_eV": 2.48, "below_conduction_band_eV": 0.05}]}, "structure": {"cell": {"a": 4.134, "c": 9.022}, "sites": [["Ba", "1a", 0, 0, 0], ["Sr", "1b", 0.5, 0.5, 0.3323], ["Cu", "2c", 0.5, 0, 0.659], ["Se", "1a", 0, 0, 0.501], ["Se", "1b", 0.5, 0.5, 0.8199], ["F", "2c", 0.5, 0, 0.1803]], "relaxed_in": "r²SCAN", "starting_structure": "a calculated one from the Open Quantum Materials Database"}, "ground_state": {"method": "r²SCAN", "program": "our DFT code", "energy_above_hull_meV_per_atom": 6, "magnetic_order": "none"}, "notes_on_the_results": {"notes": ["Charges from +2 to −2 were calculated, in a supercell of 64 atoms whose images lie 11.7 Å apart. There, at one mean-value k-point, away from Γ, VASP relaxed 13 defect structures with PBEsol, and then, with r²SCAN, the best at each charge that the defect held. A relaxation stops, often at its first step in the second functional, once it is predicted to gain under 4 meV more in the first or 8 meV in the second, and that gain is counted. One that runs out of steps may have up to 50 meV left. The size correction (after Kumagai and Oba) uses a static permittivity of 11.9 to 13.1 by axis. Of two sites it is on the one that is lowest at a charge of +2, by 0.27 eV in PBEsol. Its other charges were started only there, and on another site its levels may differ.", "VASP then ran HSE06 on five of the defect's structures and on the perfect cell, with the atoms held. Those are the states that were stable in r²SCAN or might become so, and the hybrid hasn't tested any other charge. The valence-band top is the perfect cell's highest level, moved by r²SCAN's step from its k-point to the true top, and the gap of 2.5 eV is HSE06's by our DFT code.", "As the Fermi level rises through the gap, the defect's charge goes from +2 to 0, then −1, then −2. (+2/0) lies 0.54 eV above the valence-band top and 1.99 eV below the conduction-band bottom. It takes more than one electron at once (negative U), and there the charge +1 lies 0.22 eV higher. (0/−1) lies 2.38 eV above the valence-band top and 0.15 eV below the conduction-band bottom. (−1/−2) lies 2.48 eV above the valence-band top and 0.05 eV below the conduction-band bottom.", "Counting from the valence-band top, the study from r²SCAN's energies, in the same gap, has (+2/0) at 0.50 eV; (0/−1) at 2.33 eV; (−1/−2) at 2.42 eV.", "At a charge of +2, its 4 nearest Cu (at first 2.51 Å away) move about 0.6 Å outwards. At a charge of 0, its 4 nearest Cu (at first 2.51 Å away) move by 0.1 to 0.6 Å inwards. At a charge of −1, with one unpaired electron and 55% of the atoms' spin on four Cu, one Cu atom nearby moves 1.0 Å towards the site, and then has 3 Cu at 2.40 to 2.44 Å, 1 Se at 2.91 Å and 2 Sr at 3.39 Å, while one other Cu atom moves 0.9 Å towards the site. At a charge of −2, one Cu atom nearby moves 1.3 Å towards the site, and then has 3 Cu at 2.31 to 2.41 Å and 2 Sr at 3.14 to 3.17 Å, while one other Cu atom moves 1.1 Å towards the site.", "That near the conduction-band bottom, and at so high a charge, (−1/−2) may not lie in the gap at all, given the error of the correction for the cell's size.", "The charge −1 is stable by only 0.05 eV, which is within this method's error, so it may not be stable at all. HSE06 often makes so wide a gap too narrow, by a few tenths of an eV or, in the widest, by over 2 eV, so levels may lie further from one edge or both than is given, and one just inside the true gap may be missed."]}, "run_times": {"this_property": ["Our DFT code, r²SCAN single point (8 atoms, 64 k-points): 7 s on 4 vCPUs (Intel Xeon).", "Our DFT code, HSE06 single point (8 atoms, 64 k-points): 15 s on 16 vCPUs (AMD EPYC).", "Our DFT code, r²SCAN single point with band energies (8 atoms, 128 k-points, bands at 4 k-points): 12 s on 4 vCPUs (Intel Xeon).", "Our DFT code, r²SCAN DFPT Γ-point phonons, permittivity and Born charges with their ground state (8 atoms, 100 k-points, further k-points of its own for the field's response): 36 s on 16 vCPUs (AMD EPYC).", "pydefect, finite-size charge corrections, 18 runs: 1 to 3 s each on 4 vCPUs, summing to 33 s.", "Its runs, timed or not, include those on the perfect crystal, and the semilocal search for the defect's structures."]}}